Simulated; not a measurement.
{"formula": "EuSnBr4", "space_group": "R-3m", "property": "magnetic ground state among collinear orders", "method": {"name": "r²SCAN+rVV10", "program": "dft", "known_error": "On compounds whose moments are Eu's in our tests, it told rightly whether a magnet has a net moment or is an antiferromagnet in 40 of 65, gave a net moment to 25 of the 51 antiferromagnets, and gave moments to all 6 that have no magnetic order. Its competing phases and elements may have used any of our builds. Put on one zero, their energies agreed within 0.13 meV per atom in nine of ten, but about one magnetic run in fifty ended in another state."}, "notes": ["The moments are spins alone, and a site's is that within a sphere whose radius is about 0.4 of its atom's shortest bond.", "The values with spin–orbit coupling rest on a further run, with no atom moved and the spins started along c. All the others leave it out.", "The polarisation is averaged over about 0.1 eV.", "r²SCAN can make the volume of a compound of divalent Eu 5% too small."], "caution": "Some of these results are doubtful; see the notes after them.", "values": {"magnetic_order": "ferromagnetic", "kind_of_order_is_decided_in_this_method": false, "net_moment_μB_per_formula_unit": 6.99, "magnetisation_T": 0.39, "site_moments_μB": {"Eu": 6.88}, "with_spin_orbit": {"sizes_of_spin_moments_μB": {"Eu": 6.84}, "net_spin_moment_μB_per_formula_unit": 6.94}, "without_it_on_the_same_k_points": {"sizes_of_spin_moments_μB": {"Eu": 6.88}, "net_spin_moment_μB_per_formula_unit": 6.99}, "list_of_orders": [{"order": "spins opposed in none of the Eu–Eu pairs at 4.39 Å, all at 12.45 Å and all at 12.66 Å", "energy_meV_per_magnetic_atom": -0.1}, {"order": "spins opposed in none of the Eu–Eu pairs at 4.39 Å, none at 12.45 Å and all at 12.66 Å", "energy_meV_per_magnetic_atom": 0.0}, {"order": "spins opposed in none of the Eu–Eu pairs at 4.39 Å, all at 12.45 Å and none at 12.66 Å", "energy_meV_per_magnetic_atom": 0.0}, {"order": "parallel spins", "energy_meV_per_magnetic_atom": 0}]}, "structure": {"cell": {"a": 4.389, "c": 74.57}, "sites": [["Eu", "6c", 0, 0, 0.0835], ["Sn", "3a", 0, 0, 0], ["Sn", "3b", 0, 0, 0.5], ["Br", "6c", 0, 0, 0.1883], ["Br", "6c", 0, 0, 0.2715], ["Br", "6c", 0, 0, 0.355], ["Br", "6c", 0, 0, 0.4385]], "relaxed_in": "r²SCAN+rVV10", "starting_structure": "a calculated one, made by putting other elements into a structure from the Materials Project or the Crystallography Open Database and relaxing it with the learned potential PET-OMat"}, "ground_state": {"method": "r²SCAN+rVV10", "program": "dft", "energy_above_hull_meV_per_atom": 60}, "notes_on_the_results": {"notes": ["By their coarse meshes of k-points, the list's energies can be several meV off.", "Another structure of this formula, one from Alexandria in space group P2/m, lies 5 meV per atom below the crystal.", "The magnetic order is undecided, since the lowest states are too close to rank with confidence. One of them has opposed spins and no net moment, and the values are for another.", "This is the lowest state found from 15 collinear starts. The list's distances and energies, per Eu, are from rougher runs with fewer k-points, on the structure relaxed from parallel spins. With the full k-points, and relaxed only where that promised a gain, the best other state lies within 0.1 meV per Eu of it. The list leaves out further states, from +5.8 up.", "It isn't a half-metal: the minority spin has a gap of 2.23 eV, but the bands that touch have opposite spins. r²SCAN puts europium's filled 4f states too high, which often closes a gap, and then makes its magnetic order and spin polarisation unreliable. In that functional the crystal's electrons nearly fill whole bands, so the real one may well be a semiconductor.", "Spin–orbit coupling takes the ground state's density of states at the Fermi level from 0.17 to 0.83 per eV per atom. So large a change may come from a sharp peak, and is then unreliable.", "r²SCAN+rVV10 can choose the wrong magnetic order in a metal."]}}